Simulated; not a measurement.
{"molecule": "Mo(MeCp)(NO)", "what": "How (methylcyclopentadienyl)(nitrosyl)molybdenum ionises, takes up an electron and breaks into ions, in the gas", "formula": "C6H7MoNO", "ligands": {"MeCp": "methylcyclopentadienyl", "NO": "nitrosyl"}, "about": "Each species is calculated as one molecule in vacuum, in its lowest form found. Molecules are chosen to fill series, and some have never been made.", "series": ["The ions of Mo(NO)X, in the gas", "The ions of Mo(MeCp)(CO)ₙ(NO), in the gas", "Ions by the loss of X from Mo(NO)X, in the gas", "Ions by the loss of MeCp from Mo(MeCp)(CO)ₙ(NO), in the gas", "Ions by the loss of NO from Mo(NO)X, in the gas", "Ions by the loss of NO from Mo(MeCp)(CO)ₙ(NO), in the gas"], "method": {"program": "PySCF 2.15.1, with density fitting. Our own code converges most of its orbitals, by direct minimisation, moves the atoms, and does some of its sums in a faster order.", "structures": "Relaxed in ωB97X-D3(BJ) and def2-TZVP (def2-SVP on C and H past 12 atoms), with core potentials beyond Kr, and with diffuse s and p functions for an anion. Differences of its forces gave the harmonic vibrations. Hirshfeld's charges and spins rest on spherical, spin-restricted Hartree–Fock atoms in their ground configurations, with fractional fillings.", "search": "A neutral's shapes, conformers and spins were searched with the learned potential OrbMol-v2, and then with DFT. Each ion was relaxed in its likely spins, first in def2-SVP, from the neutral's structure, from forms that the potential proposed and, with up to 8 atoms, from stretched and bent ones. It's the lowest form that any start reached, even if its bonds changed. Other isomers weren't searched for, and may lie lower.", "energies": "Differences of single points on those structures, with all electrons and scalar relativity (X2C), in x2c-TZVPPall with diffuse s, p and d functions (on H, x2c-TZVPall with a diffuse s). Each electronic state is the lowest found in ωB97X-D3(BJ), and the other methods start from it. Open shells are unrestricted, and so is a singlet where that was found to lower it. The main method is ωB97M-V, whose VV10 term is added after convergence, and B2GP-PLYP is a double hybrid. Each species has the spin that is lowest in ωB97M-V, unless all three other functionals put another lower. PBE0, and r²SCAN more so, tend to spread a hole or an extra electron too widely, which makes such ions too stable. An anion counts only if it holds its electron, in ωB97M-V and at its own structure, since the energy of one that doesn't depends on the basis.", "CCSD(T)": "On BHandHLYP's determinant of the same state, in x2c-QZVPPall with diffuse s to f functions (on H, x2c-TZVPPall with diffuse s and p). The empty orbitals are cut to the natural ones with fillings over about 10⁻⁴, and MP2 adds the rest. The valence is correlated, with the outer core of groups 1 to 12 and the filled d shell of groups 13 and 14. It isn't extrapolated to a complete basis.", "shared_terms": "Every method's value includes the same spin–orbit shift, from two-component X2C with Boettger's screening, in a split-valence basis, with 30% exact and 70% non-collinear Slater exchange, whose spin part is scaled where a transition metal's spin would otherwise change. In tests that scaling itself lowered a state by up to 0.14 eV (2% of an ionisation energy), and which states had it isn't recorded. The shift can also miss much of a degenerate level's lowering, which matters most in small radicals of heavy metals. Adiabatic values and thresholds are for 0 K, with the same unscaled zero-point energies. Vertical ones have none. An affinity is positive where the anion lies below the neutral.", "neutrals_whose_search_was_refined_in_PBE0-D3(BJ)_in_dft": ["MeCp", "NO"]}, "checks_against_measurements": ["On 24 measured vertical ionisation energies of transition metals' compounds (d⁰ and d¹⁰ halides and oxides, metallocenes and two carbonyls), ωB97M-V is off by a mean of 0.22 eV (2.3%), which passes the limit of 5% that was set beforehand, as do its trends. It had no case like this one, so this counts as unchecked.", "On 23 measured adiabatic ionisation energies of transition metals' compounds (small oxides, carbonyls, Cp compounds and three monofluorides), ωB97M-V is off by a mean of 0.22 eV (2.9%), which passes the limit of 5% that was set beforehand, as do its trends. It had no case like this one, so this counts as unchecked.", "On 36 measured adiabatic electron affinities of transition metals' compounds (mostly oxides and carbonyls, with only two halides), ωB97M-V is off by a mean of 0.20 eV (9.8%), which passes the limit of 12% that was set beforehand, as do its trends. It had no case like this one, so this counts as unchecked.", "On 14 measured vertical detachment energies (two thirds of them of metal halides' closed-shell anions), ωB97M-V is off by a mean of 0.13 eV (2.7%), but that is too few to judge. It gave no value for 1 more. Its mean signed error is -2.0%, and its largest is 0.22 eV. Its differences between related molecules are 17% off, and 5 of the 5 that are clearly not zero have the right sign. The other methods' mean errors are PBE0-D3(BJ) 11.1% on 14, r²SCAN-D4 15.0% on 14, B2GP-PLYP-D3(BJ) 5.4% on 14, CCSD(T) 1.2% on 14.", "On 16 measured thresholds of dissociative ionisation (of halomethanes, three hydrides and three carbonyls), ωB97M-V is off by a mean of 0.25 eV (2.1%), which passes the limit of 3% that was set beforehand, as do its trends. It had no case like this one, so this counts as unchecked.", "Vertical affinities and the other thresholds have no check of their own."], "check_of_the_search": "120 of these molecules, of up to 25 atoms, were drawn at random and calculated again from other starts, with twice the search. Of 63 main-group ones, 59 kept their ionisation energies and adiabatic affinity within 0.05 eV (about 0.5% of an ionisation energy), and in 1 a value changed by over 0.2 eV or only one search found the ion. Of 57 with a transition metal, 54 kept their ionisation energies and adiabatic affinity within 0.05 eV (about 0.5% of an ionisation energy), and in none a value changed by over 0.2 eV or only one search found the ion.", "check_in_a_second_code": "Psi4 1.11 repeated ωB97M-V's single points for 56 small molecules drawn at random, from its own first guess and with no search for the electronic state. Of 99 adiabatic ionisation energies and affinities, 88 agree within 0.02 eV (about 0.2% of an ionisation energy, or 1% of an affinity), and 9 differ by over 0.1 eV. In 8 of those Psi4's total energies are the higher, as they would be if it stopped in a higher state. The median difference is 0.3 meV. ", "doubts": ["Some of these results are doubtful; see the notes after them."], "ionisation": {"vertical_ionisation_energy": {"eV": {"ωB97M-V": 6.47, "PBE0-D3(BJ)": 6.47, "r²SCAN-D4": 6.45, "B2GP-PLYP-D3(BJ)": 6.43, "CCSD(T)": 6.58}, "agreement": "They agree on its sign, and span 0.15 eV (2% of ωB97M-V's).", "of_which_eV": {"spin–orbit": 0.0}}, "adiabatic_ionisation_energy": {"eV": {"ωB97M-V": 6.26, "PBE0-D3(BJ)": 6.25, "r²SCAN-D4": 6.24, "B2GP-PLYP-D3(BJ)": 6.23, "CCSD(T)": 6.33}, "agreement": "They agree on its sign, and span 0.10 eV (2% of ωB97M-V's).", "of_which_eV": {"zero-point": 0.04, "spin–orbit": 0.0}}, "the_ion's_relaxation_from_the_neutral's_structure_in_ωB97M-V_eV": -0.24, "the_orbital_that_is_emptied_in_ωB97M-V": {"percent_on": {"Mo 4d": 41, "C 2p": 24, "O 2p": 17, "N 2p": 13, "beyond the free atoms' filled and partly filled shells": 4}, "rms_radius_Å": 2.0, "without_that_electron_it_is_a": "doublet"}}, "attachment": {"vertical_electron_affinity": {"eV": {"ωB97M-V": 0.99, "PBE0-D3(BJ)": 1.02, "r²SCAN-D4": 1.08, "B2GP-PLYP-D3(BJ)": 1.08, "CCSD(T)": 1.19}, "agreement": "They agree on its sign, and span 0.20 eV (20% of ωB97M-V's).", "of_which_eV": {"spin–orbit": 0.0}}, "adiabatic_electron_affinity": {"eV": {"ωB97M-V": 1.26, "PBE0-D3(BJ)": 1.22, "r²SCAN-D4": 1.28, "B2GP-PLYP-D3(BJ)": 1.38, "CCSD(T)": 1.39}, "agreement": "They agree on its sign, and span 0.17 eV (13% of ωB97M-V's).", "of_which_eV": {"zero-point": 0.06, "spin–orbit": 0.0}}, "anion's_vertical_detachment_energy": {"eV": {"ωB97M-V": 1.48, "PBE0-D3(BJ)": 1.49, "r²SCAN-D4": 1.57, "B2GP-PLYP-D3(BJ)": 1.57, "CCSD(T)": 1.71}, "agreement": "They agree on its sign, and span 0.23 eV (16% of ωB97M-V's).", "of_which_eV": {"spin–orbit": 0.0}}, "the_ion's_relaxation_from_the_neutral's_structure_in_ωB97M-V_eV": -0.21, "the_extra_electron's_orbital_in_the_relaxed_anion_in_ωB97M-V": {"percent_on": {"Mo 5s": 34, "Mo 4d": 29, "O 2p": 11, "C 2p": 10, "N 2p": 8, "beyond the free atoms' filled and partly filled shells": 6}, "rms_radius_Å": 2.1, "without_that_electron_it_is_a": "triplet"}}, "breaking": {"a_threshold_is": "The least energy that an electron has to bring, for two parts at rest in their lowest forms. An ion can appear later than that, since no barrier or rate of breaking is calculated, and attachment happens only at the molecule's resonances, which aren't calculated either. A negative threshold means that the step gives out energy. To break a bond into neutrals or an ion pair, an electron usually has to excite the molecule first, which can take several eV more than the energy given. Only the breaks that are listed were calculated, and another, such as one within a ligand or the loss of H2 or HX, may need less.", "breaks": [{"parts": [{"species": "Mo(NO)", "name": "nitrosylmolybdenum", "spins": {"Mo(NO)": "quartet"}, "notes": ["Its ions weren't calculated here."]}, {"species": "MeCp", "name": "methylcyclopentadienyl radical", "spins": {"MeCp": "doublet", "MeCp⁺": "triplet", "MeCp⁻": "singlet"}, "in_ωB97M-V_eV": {"adiabatic ionisation energy": 8.0, "adiabatic electron affinity": 1.6}}], "thresholds": [{"bond dissociation energy at 0 K": "Mo(MeCp)(NO) → Mo(NO) + MeCp", "eV": {"ωB97M-V": 3.59, "PBE0-D3(BJ)": 3.46, "r²SCAN-D4": 3.36, "B2GP-PLYP-D3(BJ)": 3.8, "CCSD(T)": 3.81}, "agreement": "They agree on its sign, and span 0.45 eV (13% of ωB97M-V's).", "of_which_eV": {"zero-point": -0.16, "spin–orbit": 0.01}}, {"dissociative ionisation": "e⁻ + Mo(MeCp)(NO) → Mo(NO) + MeCp⁺ + 2 e⁻", "eV": {"ωB97M-V": 11.59, "PBE0-D3(BJ)": 11.37, "r²SCAN-D4": 11.2, "B2GP-PLYP-D3(BJ)": 11.68, "CCSD(T)": 11.89}, "agreement": "They agree on its sign, and span 0.69 eV (6% of ωB97M-V's).", "of_which_eV": {"zero-point": -0.12, "spin–orbit": 0.01}, "dissociation_energy_of_Mo(MeCp)(NO)⁺_into_these_in_ωB97M-V_eV": 5.33}, {"dissociative attachment": "e⁻ + Mo(MeCp)(NO) → Mo(NO) + MeCp⁻", "eV": {"ωB97M-V": 1.99, "PBE0-D3(BJ)": 1.92, "r²SCAN-D4": 1.86, "B2GP-PLYP-D3(BJ)": 2.15, "CCSD(T)": 2.15}, "agreement": "They agree on its sign, and span 0.29 eV (15% of ωB97M-V's).", "of_which_eV": {"zero-point": -0.17, "spin–orbit": 0.01}, "dissociation_energy_of_Mo(MeCp)(NO)⁻_into_these_in_ωB97M-V_eV": 3.26}]}, {"parts": [{"species": "Mo(MeCp)", "name": "(methylcyclopentadienyl)molybdenum", "spins": {"Mo(MeCp)": "sextet", "Mo(MeCp)⁺": "triplet", "Mo(MeCp)⁻": "septet"}, "in_ωB97M-V_eV": {"adiabatic ionisation energy": 5.54, "adiabatic electron affinity": 0.94}}, {"species": "NO", "name": "nitric oxide", "spins": {"NO": "doublet", "NO⁺": "singlet", "NO⁻": "triplet"}, "in_ωB97M-V_eV": {"adiabatic ionisation energy": 9.35, "adiabatic electron affinity": 0.11}}], "thresholds": [{"bond dissociation energy at 0 K": "Mo(MeCp)(NO) → Mo(MeCp) + NO", "eV": {"ωB97M-V": 3.22, "PBE0-D3(BJ)": 3.58, "r²SCAN-D4": 3.84, "B2GP-PLYP-D3(BJ)": 3.35, "CCSD(T)": 3.65}, "agreement": "They agree on its sign, and span 0.62 eV (19% of ωB97M-V's).", "of_which_eV": {"zero-point": -0.13, "spin–orbit": -0.01}}, {"dissociative ionisation": "e⁻ + Mo(MeCp)(NO) → Mo(MeCp)⁺ + NO + 2 e⁻", "eV": {"ωB97M-V": 8.76, "PBE0-D3(BJ)": 9.15, "r²SCAN-D4": 9.55, "B2GP-PLYP-D3(BJ)": 8.77, "CCSD(T)": 9.23}, "agreement": "They agree on its sign, and span 0.79 eV (9% of ωB97M-V's).", "of_which_eV": {"zero-point": -0.09, "spin–orbit": -0.01}, "dissociation_energy_of_Mo(MeCp)(NO)⁺_into_these_in_ωB97M-V_eV": 2.5}, {"dissociative ionisation": "e⁻ + Mo(MeCp)(NO) → Mo(MeCp) + NO⁺ + 2 e⁻", "eV": {"ωB97M-V": 12.57, "PBE0-D3(BJ)": 13.15, "r²SCAN-D4": 13.43, "B2GP-PLYP-D3(BJ)": 12.69, "CCSD(T)": 12.86}, "agreement": "They agree on its sign, and span 0.86 eV (7% of ωB97M-V's).", "of_which_eV": {"zero-point": -0.1, "spin–orbit": -0.01}, "dissociation_energy_of_Mo(MeCp)(NO)⁺_into_these_in_ωB97M-V_eV": 6.31}, {"dissociative attachment": "e⁻ + Mo(MeCp)(NO) → Mo(MeCp)⁻ + NO", "eV": {"ωB97M-V": 2.28, "PBE0-D3(BJ)": 2.63, "r²SCAN-D4": 2.8, "B2GP-PLYP-D3(BJ)": 2.42, "CCSD(T)": 2.56}, "agreement": "They agree on its sign, and span 0.52 eV (23% of ωB97M-V's).", "of_which_eV": {"zero-point": -0.16, "spin–orbit": 0.0}, "dissociation_energy_of_Mo(MeCp)(NO)⁻_into_these_in_ωB97M-V_eV": 3.54}, {"dissociative attachment": "e⁻ + Mo(MeCp)(NO) → Mo(MeCp) + NO⁻", "eV": {"ωB97M-V": 3.11, "PBE0-D3(BJ)": 3.38, "r²SCAN-D4": 3.54, "B2GP-PLYP-D3(BJ)": 3.29, "CCSD(T)": 3.64}, "agreement": "They agree on its sign, and span 0.53 eV (17% of ωB97M-V's).", "of_which_eV": {"zero-point": -0.16, "spin–orbit": -0.01}, "dissociation_energy_of_Mo(MeCp)(NO)⁻_into_these_in_ωB97M-V_eV": 4.38}, {"ion pair": "e⁻ + Mo(MeCp)(NO) → Mo(MeCp)⁺ + NO⁻ + e⁻", "eV": {"ωB97M-V": 8.66, "PBE0-D3(BJ)": 8.95, "r²SCAN-D4": 9.26, "B2GP-PLYP-D3(BJ)": 8.71, "CCSD(T)": 9.22}, "agreement": "They agree on its sign, and span 0.60 eV (7% of ωB97M-V's).", "of_which_eV": {"zero-point": -0.13, "spin–orbit": 0.0}}]}], "notes": ["Some or all of the channels that give an ion of Mo(NO) are missing here, and they may need much less than those given."]}, "structures": [{"species": "Mo(MeCp)(NO)", "spin": "triplet", "⟨S²⟩_in_ωB97M-V": 2.16, "spins_relaxed": ["singlet", "triplet", "quintet"], "electronic_energies_of_other_low_spins_over_this_one_eV": {"singlet": {"ωB97M-V": 0.1, "PBE0-D3(BJ)": 0.18, "r²SCAN-D4": 0.08, "B2GP-PLYP-D3(BJ)": -0.9}, "quintet": {"ωB97M-V": 0.35, "PBE0-D3(BJ)": 0.37, "r²SCAN-D4": 0.45, "B2GP-PLYP-D3(BJ)": 0.25}}, "starts_relaxed": {"by the learned potential": 78, "by DFT": 7}, "in_ωB97X-D3(BJ)": {"parts": [{"part": "Mo", "count": 1, "Hirshfeld_charge_e": 0.45, "Hirshfeld_spin": 2.08}, {"part": "MeCp", "count": 1, "distances_Å": {"Mo–C": [2.279, 2.28, 2.368, 2.381, 2.405]}, "Hirshfeld_charge_e": -0.07, "Hirshfeld_spin": 0.23}, {"part": "NO", "count": 1, "distances_Å": {"Mo–N": 1.771}, "Hirshfeld_charge_e": -0.38, "Hirshfeld_spin": -0.32}], "angles_degrees": {"MeCp–Mo–N": [132]}, "zero_point_energy_eV": 3.271, "atoms_Å": "Mo 0.000 0.000 0.000; C -0.482 -1.751 -1.376; C 0.765 -2.026 -0.713; C 1.030 -3.166 0.228; C 1.719 -1.088 -1.212; C 1.064 -0.233 -2.144; C -0.288 -0.657 -2.270; H -1.403 -2.319 -1.241; H 1.280 -4.081 -0.334; H 1.869 -2.936 0.900; H 0.147 -3.375 0.849; H 2.768 -1.037 -0.920; H 1.528 0.590 -2.690; H -1.041 -0.220 -2.924; N -0.693 -0.407 1.578; O -1.150 -0.775 2.614"}}, {"species": "Mo(MeCp)(NO)⁺", "spin": "doublet", "⟨S²⟩_in_ωB97M-V": 1.2, "spins_relaxed": ["doublet", "quartet", "sextet"], "starts_relaxed": {"by the learned potential": 60, "by DFT": 7}, "in_ωB97X-D3(BJ)": {"parts": [{"part": "Mo", "count": 1, "Hirshfeld_charge_e": 0.74, "Hirshfeld_spin": 1.6}, {"part": "MeCp", "count": 1, "distances_Å": {"Mo–C": [2.237, 2.238, 2.267, 2.324, 2.324]}, "Hirshfeld_charge_e": 0.35, "Hirshfeld_spin": 0.12}, {"part": "NO", "count": 1, "distances_Å": {"Mo–N": 1.814}, "Hirshfeld_charge_e": -0.09, "Hirshfeld_spin": -0.72}], "angles_degrees": {"MeCp–Mo–N": [122]}, "zero_point_energy_eV": 3.307, "atoms_Å": "Mo 0.000 0.000 0.000; C -0.962 -1.254 -1.583; C 0.226 -1.932 -1.165; C 0.313 -3.297 -0.558; C 1.317 -1.058 -1.468; C 0.809 0.089 -2.177; C -0.589 -0.032 -2.248; H -1.977 -1.643 -1.478; H 0.418 -4.036 -1.368; H 1.186 -3.390 0.101; H -0.594 -3.544 0.010; H 2.367 -1.268 -1.256; H 1.407 0.918 -2.561; H -1.278 0.686 -2.698; N 0.002 -0.967 1.535; O 0.028 -1.770 2.367"}}, {"species": "Mo(MeCp)(NO)⁻", "spin": "quartet", "⟨S²⟩_in_ωB97M-V": 3.85, "spins_relaxed": ["doublet", "quartet", "sextet"], "electronic_energies_of_other_low_spins_over_this_one_eV": {"doublet": {"ωB97M-V": 0.41, "PBE0-D3(BJ)": 0.41, "r²SCAN-D4": 0.32, "B2GP-PLYP-D3(BJ)": 0.27, "note": "This is a mixture of spins (⟨S²⟩ is 1.12 in ωB97M-V), so the pure doublet's gap may differ much."}}, "starts_relaxed": {"by the learned potential": 60, "by DFT": 7}, "in_ωB97X-D3(BJ)": {"parts": [{"part": "Mo", "count": 1, "Hirshfeld_charge_e": 0.13, "Hirshfeld_spin": 2.86}, {"part": "MeCp", "count": 1, "distances_Å": {"Mo–C": [2.433, 2.443, 2.452, 2.473, 2.476]}, "Hirshfeld_charge_e": -0.48, "Hirshfeld_spin": 0.34}, {"part": "NO", "count": 1, "distances_Å": {"Mo–N": 1.749}, "Hirshfeld_charge_e": -0.65, "Hirshfeld_spin": -0.2}], "angles_degrees": {"MeCp–Mo–N": [148]}, "zero_point_energy_eV": 3.211, "atoms_Å": "Mo 0.000 0.000 0.000; C -0.208 -1.839 -1.595; C 0.992 -2.050 -0.855; C 1.282 -3.210 0.058; C 1.892 -1.000 -1.197; C 1.248 -0.140 -2.134; C -0.051 -0.661 -2.383; H -1.094 -2.476 -1.557; H 1.709 -4.065 -0.499; H 1.998 -2.923 0.843; H 0.365 -3.553 0.560; H 2.901 -0.878 -0.801; H 1.675 0.759 -2.580; H -0.798 -0.232 -3.051; N -0.463 0.034 1.687; O -0.773 0.002 2.876"}}], "notes_on_the_results": {"doubts": ["ωB97M-V is 0.57 eV from CCSD(T) for e⁻ + Mo(MeCp)(NO) → Mo(MeCp)⁺ + NO⁻ + e⁻ (and over 0.35 eV for 3 more thresholds), so the main value is unsure.", "CCSD(T) is unsure, since its triples move it by 0.77 eV for Mo(MeCp)(NO) → Mo(MeCp) + NO (and over 0.6 eV for 3 more thresholds).", "The methods disagree on the spin of Mo(MeCp)(NO): the singlet is lower in B2GP-PLYP-D3(BJ), by up to 0.90 eV. The relaxed Mo(MeCp)(NO) is taken as the triplet in every method.", "In the reference determinant of CCSD(T), Mo(MeCp)(NO) is a mixture of spins (⟨S²⟩ is 2.46, against 2.00 for a pure triplet), which makes CCSD(T) and B2GP-PLYP-D3(BJ) less sure.", "In ωB97M-V, Mo(MeCp)(NO)⁺ is a mixture of spins (⟨S²⟩ is 1.20, against 0.75 for a pure doublet), and no energy is corrected for that.", "In the reference determinant of B2GP-PLYP-D3(BJ), Mo(MeCp)(NO)⁻ is a mixture of spins (⟨S²⟩ is 4.37, against 3.75 for a pure quartet), which makes B2GP-PLYP-D3(BJ) less sure.", "In ωB97M-V, Mo(NO) is a mixture of spins (⟨S²⟩ is 4.32, against 3.75 for a pure quartet), and no energy is corrected for that.", "The methods disagree on the spin of MeCp⁺: the singlet is lower in ωB97M-V, by up to 0.04 eV. The relaxed MeCp⁺ is taken as the triplet in every method.", "In ωB97M-V, Mo(MeCp)(NO)⁺ at the neutral's structure is a mixture of spins (⟨S²⟩ is 1.38, against 0.75 for a pure doublet), and no energy is corrected for that.", "In the reference determinant of B2GP-PLYP-D3(BJ), Mo(MeCp)(NO)⁻ at the neutral's structure is a mixture of spins (⟨S²⟩ is 4.43, against 3.75 for a pure quartet), which makes B2GP-PLYP-D3(BJ) less sure.", "In ωB97M-V, Mo(MeCp)(NO) at the anion's structure is a mixture of spins (⟨S²⟩ is 2.38, against 2.00 for a pure triplet), and no energy is corrected for that."]}, "run_times": ["search over shapes, conformers and spins, with the learned potential OrbMol-v2, 3 runs (3 to 16 atoms): 13 to 85 s each on 4 vCPUs (AMD EPYC).", "ωB97X-D3(BJ) relaxations of a neutral species, with its vibrations, and its single points in four functionals and with spin–orbit coupling, and its ions at that structure, its Hartree–Fock orbitals and its dipole in small fields, in PySCF, 2 runs (14 to 16 atoms): 2,039 to 4,189 s each on 8 vCPUs (AMD EPYC, Intel Xeon).", "CCSD(T) in a quadruple-zeta basis, in PySCF, 6 runs (16 atoms): 7,346 to 17,045 s each on 32 vCPUs (AMD EPYC, Intel Xeon).", "search over the ions' shapes, conformers and spins, with the learned potential OrbMol-v2, 3 runs (13 to 16 atoms): 114 to 167 s each on 4 vCPUs (AMD EPYC).", "ωB97X-D3(BJ) relaxations of a cation, with its vibrations, and its single points in four functionals and with spin–orbit coupling, in PySCF, 2 runs (14 to 16 atoms): 1,251 to 2,167 s each on 8 vCPUs (AMD EPYC).", "ωB97X-D3(BJ) relaxations of an anion, with its vibrations, and its single points in four functionals and with spin–orbit coupling, in PySCF, 2 runs (14 to 16 atoms): 3,121 to 3,894 s each on 8 vCPUs (AMD EPYC).", "ωB97X-D3(BJ) relaxations of a neutral species, with its vibrations, and its single points in four functionals and with spin–orbit coupling, in PySCF (3 atoms): 205 s on 4 vCPUs (Intel Xeon).", "CCSD(T) in a quadruple-zeta basis, in PySCF, 7 runs (3 to 13 atoms): 183 to 767 s each on 8 vCPUs (AMD EPYC).", "ωB97X-D3(BJ) relaxations of a neutral species, with its vibrations, and its single points in four functionals and with spin–orbit coupling, and its ions at that structure, its Hartree–Fock orbitals and its dipole in small fields, in PySCF, 2 runs (2 to 13 atoms): 32 to 669 s each on 4 vCPUs (AMD EPYC).", "ωB97X-D3(BJ) relaxations of a cation, with its vibrations, and its single points in four functionals and with spin–orbit coupling, in PySCF, 2 runs (2 to 13 atoms): 20 to 481 s each on 4 vCPUs (AMD EPYC).", "ωB97X-D3(BJ) relaxations of an anion, with its vibrations, and its single points in four functionals and with spin–orbit coupling, in PySCF, 2 runs (2 to 13 atoms): 55 to 534 s each on 4 vCPUs (AMD EPYC).", "CCSD(T) in a quadruple-zeta basis, in PySCF, 6 runs (14 atoms): 5,390 to 7,099 s each on 16 vCPUs (AMD EPYC).", "CCSD(T) in a quadruple-zeta basis, in PySCF, 3 runs (2 atoms): 9 to 22 s each on 4 vCPUs (AMD EPYC)."]}